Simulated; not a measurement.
{"formula": "CaLa3Ga2", "space_group": "Pmc2_1", "property": "electric field gradients and quadrupole couplings", "method": {"name": "r²SCAN", "program": "dft", "known_error": "In our tests on 74 crystals, none a known magnet or with a U, 83 quadrupole couplings lay typically 10% from the measured ones, but small ones can be far off, and in four salts with nearly degenerate d orbitals Fe's Mössbauer splittings were mostly 1.6 to 3 times too large."}, "notes": ["The gradients are for atoms at rest. Vzz is the tensor's principal value of largest size. A coupling is the size of eQVzz/h, for the isotope's tabulated quadrupole moment Q (Stone, IAEA, INDC(NDS)-0833, 2021). A site's number counts its element's sites in the structure's order.", "The gradients are those of the magnetic state, whose order, uneven filling of the orbitals or slight distortion can give a site a gradient or an asymmetry that the structure's symmetry forbids. Where it makes a site's atoms differ, the largest is given. An NQR line leaves out the hyperfine field of that order, which would split it."], "caution": "Some of these results are doubtful; see the notes after them.", "structure": {"cell": {"a": 5.294, "b": 9.611, "c": 6.943}, "sites": [["Ca", "2a", 0, 0.0421, 0], ["La", "2a", 0, 0.3282, 0.3025], ["La", "2b", 0.5, 0.1671, 0.7175], ["La", "2b", 0.5, 0.4503, 0.0163], ["Ga", "2a", 0, 0.3426, 0.7777], ["Ga", "2b", 0.5, 0.1531, 0.2462]], "relaxed_in": "r²SCAN", "starting_structure": "a calculated one from the Alexandria database"}, "values": {"sites": {"Ca": {"Vzz_1e21_V_per_m2": 0.39, "asymmetry": 0.02, "isotope": "43Ca", "quadrupole_coupling_size_MHz": 0.387, "highest_NQR_line_MHz": 0.083}, "La1": {"Vzz_1e21_V_per_m2": 4.27, "asymmetry": 0.58, "isotope": "139La", "quadrupole_coupling_size_MHz": 21.3, "highest_NQR_line_MHz": 4.4}, "La2": {"Vzz_1e21_V_per_m2": 4.16, "asymmetry": 0.98, "isotope": "139La", "quadrupole_coupling_size_MHz": 20.7, "highest_NQR_line_MHz": 3.98}, "La3": {"Vzz_1e21_V_per_m2": 6.63, "asymmetry": 0.82, "isotope": "139La", "quadrupole_coupling_size_MHz": 33.0, "highest_NQR_line_MHz": 6.57}, "Ga1": {"Vzz_1e21_V_per_m2": -2.21, "asymmetry": 0.79, "Vzz_axis": "along a", "isotope": "69Ga", "quadrupole_coupling_size_MHz": 9.14, "highest_NQR_line_MHz": 5.03}, "Ga2": {"Vzz_1e21_V_per_m2": 1.99, "asymmetry": 0.21, "Vzz_axis": "at 43° to its shortest bond (to La)", "isotope": "69Ga", "quadrupole_coupling_size_MHz": 8.21, "highest_NQR_line_MHz": 4.14}}}, "ground_state": {"method": "r²SCAN", "program": "dft", "energy_above_hull_meV_per_atom": 27, "magnetic_order": "ferromagnetic"}, "notes_on_the_results": {"notes": ["By Löwdin's projections, Ga1's p orbital along the axis of Vzz holds 0.81 electrons, and the two across it 0.82 each on average; Ga2's p orbital along the axis of Vzz holds 0.80 electrons, and the two across it 0.86 each on average. These counts move charge from anions to cations, so they compare only between sites with like neighbours, and to about 0.03 electron. In our tests an imbalance of under 0.2 electron followed the gradient poorly.", "At Ca, La1, La2 and La3, a coarser mesh of k-points may change the gradient by up to a quarter, or by 0.04 × 10²¹ V/m² where it is small.", "Where the asymmetry is near 1, Vzz's sign and axis say little.", "The remaining notes are on the crystal's structure and ground state.", "DFT often gives a metal weak moments that the real one lacks, so this one's may not be real."]}, "run_times": {"this_property": ["r²SCAN single point with electric field gradients, 2 runs (12 atoms, spin-polarised): 76 s (280 k-points) and 2.7 min (540 k-points) on 16 vCPUs (AMD EPYC).", "r²SCAN single point (12 atoms, 280 k-points, spin-polarised): 1.9 min on 16 vCPUs (AMD EPYC).", "Together these used 93 vCPU-minutes."]}}